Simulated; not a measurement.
{"formula": "ScMgIr4Ga2", "space_group": "P4/mmm", "property": "optical response and colour of a metal", "method": {"name": "r²SCAN", "program": "dft", "known_error": "In our tests on 21 metals, its reflectance near 633 nm missed the measured one by 4 percentage points in the median, but by 19 to 28 in copper, TiN and AuAl₂, and in an earlier test by 38 in VN."}, "notes": ["The spectrum is that of independent particles, without local fields or spin–orbit coupling. The free electrons' damping isn't calculated, but taken as 0.1 eV. The transitions between bands are smeared by 0.1 eV, and their lifetimes, which would smooth peaks and dips, are left out.", "A reflectance is a flat surface's at normal incidence, and the colour is that of its mirror reflection in daylight. They and ε are means over polarisations. The film is free-standing and has that mean ε, and the sunlight is AM1.5G. The sphere is far smaller than the wavelength, and a value for a range is a mean over photon energy. The dip is the lowest clear local minimum from 390 to 750 nm, and its place is only rough.", "The lowest plasmon is taken as the first energy at which ε₁ rises through zero with an ε₂ under 2, or under 5 if that zero is sharp. The strongest peak of energy loss can lie far higher. Over 8 eV ε₁ often grazes zero, so the plasmon can be many eV wide, and another zero could have counted. Its energy hasn't been tested against measurement."], "values": {"unscreened_plasma_energy_of_free_electrons_eV": 5.05, "polarisation_of_plasmon_and_onset": "none, as they are those of the mean ε", "lowest_plasmon_eV": 19.44, "interband_onset_eV": null, "reflectance_percent": {"450 nm": 51, "550 nm": 51, "633 nm": 46, "650 nm": 46}, "permittivity_at_633_nm": {"ε1": 8.1, "ε2": 17}, "dip_in_reflectance": {"wavelength_nm": 400, "reflectance_percent": 38}, "interband_ε2": {"0.5 eV": 21, "0.75 eV": 8.9, "1 eV": 17, "1.25 eV": 19, "1.5 eV": 18, "2 eV": 17, "3 eV": 10, "5 eV": 11}, "colour_CIELAB": {"L*": 76, "a*": -4, "b*": 0, "C*": 4}, "sunlight_absorbed_by_an_opaque_piece_percent": 48, "daylight_through_a_10_nm_film_percent": 22, "width_of_hyperbolic_range_eV": 0.0, "absorption_of_a_small_sphere_in_water_um2_per_um3": {"400 to 700 nm": 14, "700 to 1350 nm": 6.5}, "mean_interband_ε2_from_800_to_2500_nm": 16}, "structure": {"cell": {"a": 4.347, "c": 6.148}, "sites": [["Sc", "1a", 0, 0, 0], ["Mg", "1d", 0.5, 0.5, 0.5], ["Ir", "4i", 0, 0.5, 0.2555], ["Ga", "1b", 0, 0, 0.5], ["Ga", "1c", 0.5, 0.5, 0]], "relaxed_in": "r²SCAN", "starting_structure": "a calculated one from the Open Quantum Materials Database"}, "ground_state": {"method": "r²SCAN", "program": "dft", "energy_above_hull_meV_per_atom": 0, "magnetic_order": "none"}, "notes_on_the_results": {"notes": ["The free electrons' plasma energy is 5.05 eV (5.0 across c and 5.1 along c). The mean ε₁ first rises through zero at 0.99 eV, but with an ε₂ of 19 that is too damped to count as a plasmon. The lowest zero that is sharp, or has little loss, is the plasmon at 19.44 eV.", "Up to 8 eV, the mean ε₂ of the transitions between bands has local peaks of 21 at 2.4 eV and 15 at 3.6 eV. It is already over 1 at 0.3 eV, the lowest energy that is looked at, so no onset is given. A clear window, in which it stays under 1 just above the plasmon, is looked for only where the plasmon lies under 5 eV.", "At 633 nm, depending on the polarisation, it reflects 49% across c and 41% along c, a contrast of 8 points.", "Between 0.5 and 5 eV, a small sphere of it in water absorbs with its most prominent peak at 2.92 eV, where its cross-section for each volume is 25 μm² per μm³ and ε is 0.97 + 10i for the polarisation that absorbs most. By 5 eV that cross-section has risen further, to 43. The sphere's plasmon needs ε₁ near −3.5 and a small ε₂.", "From 4.68 eV to 5.28 eV, ε₁ is negative for one polarisation and positive for another, and that is the widest of several such stretches. But to count as hyperbolic it has to be larger in size than ε₂ in both, and no such range is 0.05 eV wide. Within that stretch it comes nearest at 5.20 eV, where ε is −1.4 + 10i across c and 1.8 + 13i along c."]}, "run_times": {"this_property": ["r²SCAN single point with independent-particle optics (8 atoms, 490 k-points, 245-point k-mesh for the optics, 120 bands, k·p interpolation between the k-points): 69 s on 4 vCPUs (AMD EPYC)."]}}